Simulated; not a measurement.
{"material": "amorphous Ti₀.₉Ta₀.₁O₂.₀₅ on monolayer MoSe₂", "family": "amorphous insulators on monolayer channels", "design": {"channel": "MoSe2", "host": "Ti", "guest": "Ta", "share": 0.1, "nitrogen": 0}, "what": "band alignment of amorphous Ti₀.₉Ta₀.₁O₂.₀₅ and monolayer MoSe₂, as the mean of 15 stacks", "method": "A stack is periodic, with one perfect trigonal prismatic sheet of 12 formula units between the two faces of a film of the insulator. The film was melted and quenched alone by the learned potential PET-MAD, with every mass set to 25 u, and four hydrogens on each face, which extra anions balance (two H₂O in an oxide). Restraints kept it within 21 Å, the anions apart, and each hydrogen on an anion near its face. That potential, with D3's dispersion, laid the sheet on the film and set the stack's height. Then r²SCAN+rVV10 relaxed its atoms for up to about eight steps at Γ, and r²SCAN at one other k-point lined up the sheet and the film's middle by the potentials at their atoms. The insulator's edges are medians over 6 cells of the glass alone, which PET-MAD quenched and r²SCAN relaxed. They are from PBE0 with 1/ε∞ of exact exchange, in one snapshot of PET-MAD's zero-point and 300 K vibrations. The sheet is cut from the 2H crystal, as r²SCAN+rVV10 relaxes that. Its edges are the free sheet's in HSE06, each moved as spin–orbit coupling moves r²SCAN's. The code is our DFT code, but for the crystal, the spin–orbit shifts and the glass's ε∞, which are VASP's. VASP is version 6.6.1, in our patched build r9 for the channel, and our patched build r10 for the permittivity. Stacks and cells of the glass are tested by their structures, with limits of our own, and those that fail are left out of the means. A stack fails if its film flew apart in the melt, if its film is polarised, if it holds a molecule of N₂, or if it partly crystallised. A cell of the glass fails for either of the last two reasons, and also counts as partly crystallised if neighbouring cations' bond-order vectors q₆ overlap by over 0.5 on average. One with a bond between two anions is also run in r²SCAN on 2×2×2 k-points, and fails unless it has a gap of at least 0.5 eV there. Any that fail several tests are counted under only one. The method's own check against measurements was made without these tests. A film counts as polarised if its ions' formal charges, such as −2 for O, add up to a dipole of over 15 e Å, or if its potential varies by over 1 eV with depth. That potential is r²SCAN's at the atoms, less the bulk glass's, averaged over each of six layers 3 Å deep, and without the part that the two surfaces share in the median of this design's films. In 4 of the 6 cells of the glass that count, the conduction edge passes over a different number of empty levels in the snapshot than at rest, so its shift with the vibrations is partly a change of level. PET-MAD gives forces in two ways, as the gradient of its energy and by a quicker direct prediction, which needn't agree with it. The glass alone was quenched with the gradient. The stacks, and the glasses in the method's own check against measurements, were quenched with the direct forces. The optical permittivity is from r²SCAN in VASP.", "check_against_measurements": {"summary": "This method failed its check, against 20 barriers for holes by photoemission on MoS₂ and WS₂ of one or more layers. A change of insulator was 1.31 eV off (root mean square), where 0.5 was allowed and predicting no change gives 1.28. The values were 1.0 eV off, and the worst, one each of TiO₂ and ZnO, 2.5 eV. Three changes of channel on silica were 0.95 eV off, against 0.57. Six conduction edges by internal photoemission were from 0.4 eV too low to 1.4 eV too high. These figures are from before hydrogen was tethered to the anions in the melt. The channel's gap, which the barrier for electrons subtracts, is unchecked, as are the density, the permittivity and the bonds.", "properties": {}}, "caveats": ["A stack has a gap if r²SCAN gives it over 0.3 eV at its one k-point. The others are averaged in, and the mean is unsound if they are the majority.", "By our own rule, a cell is partly crystallised if its cations' strongest Bragg peak is over half a perfect crystal's. Glassy ones have 0.15 to 0.4 of it, and some lie between.", "The hybrid's gaps of these glasses can miss those of real films by about 2 eV either way. Silica's is 9.9 eV against a measured 8.9 (Afanas'ev and Stesmans, 2000).", "The quick quench leaves defects in some films, such as molecules of water, or silicon with under four anions."], "caution": "Some of these results are doubtful; see the notes after them.", "percent_of_stacks_with_a_gap": 100.0, "channel_gap_ev": 1.799, "values": {"electron_barrier_ev": 0.116, "hole_barrier_ev": 2.903, "insulator_gap_ev": 4.817, "density_g_cm3": 3.659, "optical_permittivity": 4.403}, "standard_errors_of_sampling": {"electron_barrier_ev": 0.112, "hole_barrier_ev": 0.118, "insulator_gap_ev": 0.173, "density_g_cm3": 0.087, "optical_permittivity": 0.13}, "standard_deviation_between_stacks_ev": 0.269, "with_the_glass_edges_from": {"r2scan": {"electron_barrier_ev": -0.547, "hole_barrier_ev": 2.25}, "hse06": {"electron_barrier_ev": -0.0, "hole_barrier_ev": 2.904}, "dielectric_dependent_pbe0_at_rest": {"electron_barrier_ev": 0.308, "hole_barrier_ev": 3.192}}, "tests_of_the_structures": {"stacks": {"calculated": 16, "passed": 15, "polarised": 1}, "cells_of_the_glass": {"calculated": 6, "passed": 6}}, "estimate_for_four_sheets": {"how": "No such stack was calculated. Four free sheets' edges are placed by the potentials at their outermost sheet's atoms, in the monolayer's line-up. They are from a 6×6 k-mesh, which can widen the gap by about 0.1 eV.", "electron_barrier_ev": 0.155, "hole_barrier_ev": 3.124, "channel_gap_ev": 1.539}, "definitions": "The barrier for holes is the channel's valence edge less the insulator's, and that for electrons is the insulator's conduction edge less the channel's. By our own rule, the glass's valence edge passes over one filled level for every 20 anions, which in oxides usually puts it 0.2 to 0.7 eV under the highest, and with nitrogen can put it further. Its conduction edge passes over up to as many empty levels that are spread over fewer than ten atoms.", "notes_on_the_results": {"caveats": ["The barriers rest on the dipoles of the film's faces, which the potential and the assumed amount of hydrogen set, and the standard errors leave that out. The potential feels no long-range field, and nothing keeps a film unpolarised. So a stack's barriers are for the film's middle, between faces whose own can differ by up to 1 eV in the stacks that count. An insulator that is grown on a sheet may meet it quite differently, and its screening of the sheet's gap isn't included."]}, "run_times": ["r²SCAN and HSE06 on the channel in our DFT code, 2 runs (3 to 12 atoms): 10 to 58 s each on 16 vCPUs (AMD EPYC).", "melt and quench of the film with PET-MAD, 16 runs (134 atoms): 2,154 to 2,543 s each on 4 vCPUs (AMD EPYC, Intel Xeon).", "relaxation of the sheet on the film with PET-MAD and D3, 16 runs (170 atoms): 380 to 1,174 s each on 4 vCPUs (AMD EPYC, Intel Xeon).", "r²SCAN+rVV10 relaxation of the stack in our DFT code, 16 runs (170 atoms): 89 to 233 s each on 16 vCPUs (AMD EPYC, Intel Xeon).", "melt, quench and vibrations of the glass with PET-MAD, on its energy's gradient, 6 runs (107 atoms): 3,656 to 4,447 s each on 4 vCPUs (AMD EPYC).", "r²SCAN relaxation of the glass in our DFT code, 6 runs (107 atoms): 217 to 1,549 s each on 16 vCPUs (AMD EPYC, Intel Xeon).", "levels of the glass in our DFT code, once with HSE06 and twice with dielectric-dependent PBE0, 6 runs (107 atoms): 373 to 1,463 s each on 16 vCPUs (AMD EPYC, Intel Xeon)."]}